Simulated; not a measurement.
{"formula": "C11H15N5OS2", "space_group": "P-1", "property": "orbital make-up of the electronic states", "method": {"name": "r²SCAN+rVV10, with Löwdin's projections of the states", "program": "our DFT code", "known_error": "In our tests on 61 crystals, our DFT code and VASP agreed within 0.05 eV on a centre and 1 point on a share nine times in ten, but another choice of orbitals often changes a share by 10 to 60% of itself, and typically moves a centre by 0.1 eV, or by 0.3 for an early metal's d and 0.7 for a metal's p."}, "notes": ["Our DFT code projects the states on free atoms' orbitals, made orthogonal by Löwdin's method, and our own script averages over energy, so counts and shares are approximate.", "A shell's centre is the mean energy of the middle 80% of its filled states, over all its element's atoms, and its marks are the means around their 10% and 90% points. Its count includes its share of the bonds, so a formally empty shell has one too.", "Energies are from the valence-band top, and states are counted down to −12 eV. A shell may have gaps between its marks, so its centre is a mean and needn't be a level. Weight in a distant band can pull a mark far out, and the centre too.", "The shares of the highest filled and the lowest empty state are means over any states that are degenerate with them. Those within 0.3 eV can differ, since a flatter band nearby can outweigh that state.", "The rest of the states lies in shells that aren't named, such as most elements' outer s, or in no orbital, as between the atoms.", "The remaining notes are on the crystal's structure and ground state.", "In a crystal of molecules, the gap in r²SCAN+rVV10 was typically 35 to 45% narrower than by G₀W₀ in our tests."], "caution": "Some of these results are doubtful; see the notes after them.", "structure": {"cell": {"a": 8.701, "b": 9.85, "c": 9.91, "alpha": 58.38, "beta": 80.76, "gamma": 68.77}, "sites": [["C", "2i", 0.0054, 0.2051, 0.0454], ["C", "2i", 0.0645, 0.849, 0.7902], ["C", "2i", 0.0447, 0.6519, 0.7208], ["C", "2i", 0.1688, 0.7076, 0.758], ["C", "2i", 0.2061, 0.6067, 0.374], ["C", "2i", 0.2735, 0.7751, 0.6142], ["C", "2i", 0.3012, 0.4183, 0.3123], ["C", "2i", 0.2995, 0.171, 0.5858], ["C", "2i", 0.2801, 0.5586, 0.902], ["C", "2i", 0.315, 1.0042, 0.1516], ["C", "2i", 0.4544, 0.0894, 0.6843], ["H", "2i", 0.0285, 0.2441, 0.3869], ["H", "2i", -0.0401, 0.6142, 0.8168], ["H", "2i", 0.05, 0.3102, 0.0048], ["H", "2i", 0.0931, 0.7506, 0.0395], ["H", "2i", 0.1114, 0.546, 0.7019], ["H", "2i", 0.1583, 0.7294, 0.3641], ["H", "2i", 0.1966, 0.8811, 0.51], ["H", "2i", 0.192, 0.1647, 0.6598], ["H", "2i", 0.2095, 0.4951, 1.0027], ["H", "2i", 0.308, 0.1034, 0.5248], ["H", "2i", 0.3493, 0.3454, 0.2539], ["H", "2i", 0.3427, 0.6742, 0.5887], ["H", "2i", 0.3615, 0.8167, 0.6375], ["H", "2i", 0.3576, 0.599, 0.9406], ["H", "2i", 0.3606, 0.4654, 0.8706], ["O", "2i", 0.0369, 0.9968, 0.6901], ["N", "2i", 0.2132, 0.466, 0.5101], ["N", "2i", 0.2596, 0.5838, 0.2484], ["N", "2i", 0.2736, 0.3468, 0.4681], ["N", "2i", 0.3078, 0.1104, 0.196], ["N", "2i", 0.4394, 0.0553, 0.2905], ["S", "2i", 0.1654, 0.0355, 0.032], ["S", "2i", 0.5106, 0.1746, 0.7757]], "relaxed_in": "r²SCAN+rVV10", "starting_structure": "a measured one from the Crystallography Open Database"}, "values": {"filled_shells": {"C 2p": {"electrons_per_atom": 2.7, "centre_eV": -4.79, "lower_mark_eV": -8.9, "upper_mark_eV": -1.7}, "H 1s": {"electrons_per_atom": 0.7, "centre_eV": -5.21, "lower_mark_eV": -10.6, "upper_mark_eV": -2.6}, "O 2p": {"electrons_per_atom": 4.6, "centre_eV": -3.4, "lower_mark_eV": -6.7, "upper_mark_eV": -0.3}, "N 2p": {"electrons_per_atom": 3.4, "centre_eV": -3.93, "lower_mark_eV": -9.8, "upper_mark_eV": -1.0}, "S 3p": {"electrons_per_atom": 3.8, "centre_eV": -3.17, "lower_mark_eV": -7.4, "upper_mark_eV": -0.2}}, "shares_within_0.3_eV_of_the_valence_band_top_percent": {"S 3p": 39, "O 2p": 21, "C 2p": 20, "N 2p": 13, "H 1s": 3, "the rest": 3}, "shares_within_0.3_eV_of_the_conduction_band_bottom_percent": {"C 2p": 50, "S 3p": 23, "N 2p": 15, "H 1s": 3, "O 2p": 1, "the rest": 8}, "shares_of_the_highest_filled_state_percent": {"S 3p": 62, "C 2p": 16, "N 2p": 15, "O 2p": 3, "H 1s": 3, "the rest": 2}, "shares_of_the_lowest_empty_state_percent": {"C 2p": 52, "S 3p": 22, "N 2p": 15, "H 1s": 3, "O 2p": 1, "the rest": 8}}, "ground_state": {"method": "r²SCAN+rVV10", "program": "our DFT code", "energy_above_hull_meV_per_atom": 244, "magnetic_order": "none"}, "notes_on_the_results": {"notes": ["What a shell has below the lowest energy that is counted, as in the 2s bands of N, O and F, is left out, so its count can be short. That limit may run through a band here, so the marks and centres of H 1s may depend on it.", "The remaining notes are on the crystal's structure and ground state.", "Its volume ends 8% smaller than in the measured structure from which it began. The calculation leaves out thermal and zero-point expansion."]}, "run_times": {"this_property": ["Our DFT code, r²SCAN+rVV10 single point with density of states (68 atoms, 3×3×3 k-mesh, 7×7×7 k-mesh for the density of states): 2.6 min on 16 vCPUs (AMD EPYC)."]}}